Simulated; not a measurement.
{"formula": "Sr3PbS4", "space_group": "Pmmm", "property": "band gap", "method": {"name": "HSE06, without phonons or spin–orbit coupling, but for the values that name the coupling", "program": "dft", "known_error": "In our tests on 56 compounds of Tl, Pb or Bi, HSE06 without spin–orbit coupling missed the measured gap by 0.5 eV on average, and was usually too wide."}, "notes": ["The change that spin–orbit coupling makes to the gap is from HSE06 made self-consistent with it.", "In our tests on 16 gaps under 4 eV, HSE06 with the coupling was 0.2 eV narrower than measured on average, and it can be 1 eV narrower in an ionic crystal.", "Coordinates of k are in the reciprocal axes of the conventional cell."], "caution": "The crystal's structure or ground state is in some doubt; see the notes after the results.", "structure": {"cell": {"a": 4.244, "b": 5.993, "c": 8.496}, "sites": [["Sr", "1a", 0, 0, 0], ["Sr", "2t", 0.5, 0.5, 0.2515], ["Pb", "1c", 0, 0, 0.5], ["S", "1e", 0, 0.5, 0], ["S", "1g", 0, 0.5, 0.5], ["S", "2s", 0.5, 0, 0.2486]], "relaxed_in": "r²SCAN+rVV10", "starting_structure": "a calculated one from the Materials Project"}, "values": {"band_gap_eV": 2.8, "gap_type": "indirect", "valence_top_at": "zone-boundary point k = (0, 0.5, 0.5)", "conduction_bottom_at": "zone-boundary point k = (0.5, 0.5, 0)", "least_direct_gap_eV": 2.95, "least_direct_gap_at": "zone-boundary point k = (0, 0.5, 0.5)", "band_gap_with_spin_orbit_eV": 2.19, "gap_type_with_spin_orbit": "direct, or nearly so", "least_direct_gap_with_spin_orbit_eV": 2.19}, "ground_state": {"method": "r²SCAN+rVV10", "program": "dft", "energy_above_hull_meV_per_atom": 8, "band_gap_eV": 2.48, "band_gap_with_spin_orbit_eV": 1.87, "magnetic_order": "none"}, "notes_on_the_results": {"notes": ["The remaining notes are on the crystal's structure and ground state.", "The crystal lies 8 meV per atom above another structure of this formula, one from our own calculations in space group Pm-3m."]}, "run_times": {"this_property": ["HSE06 single point with band energies, 2 runs (8 atoms): 6 s (16 k-points, bands at 1 k-point) and 13 s (54 k-points, bands at 8 k-points) on 16 vCPUs.", "HSE06+SOC single point with band energies (8 atoms, 16 k-points, bands at 1 k-point): 50 s on 16 vCPUs (Intel Xeon).", "Together these used 18 vCPU-minutes."]}}